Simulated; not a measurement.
{"film": "amorphous In–Ga–Zn oxide (In:Ga:Zn = 10:1:1)", "defect": "one H in an oxygen vacancy", "series": "Single H atoms in oxygen vacancies in amorphous In–Ga–Zn oxide (In:Ga:Zn = 10:1:1), from site to site", "method": "Plane-wave PAW DFT in our DFT code, at the one k-point (¼, ¼, ¼) and at the film's own fixed lattice. r²SCAN found the structures, with the middle of a smooth cutoff at 330 eV in the searches and then at 540 eV. HSE06, DD-PBE0 and HISS are single points at those structures, at 510 eV. DD-PBE0 has 1/ε∞ = 0.25 of exact exchange, by the film's calculated ε∞, and HISS is a double range-separated hybrid. An even number of electrons was relaxed without spin, and then tested for a lower magnetic state in r²SCAN, but in the hybrids only at saddles with a narrow gap. \"HSE06, relaxed\" is no single point, but has each structure converged again in HSE06. At each charge DFT relaxed starting structures about the site, and for a full shell that stayed there a learned potential proposed more. The lowest form at the site was taken, which needn't be the lowest in the cell. Where hops were searched, it then settled, step by step, into any lower minimum that it reaches with its electrons kept, either over less than 0.2 eV or, if that minimum is no hop away, by a way no higher than its lowest hop. Values are for the settled form unless they say otherwise. Only forms with the H on metal were searched, and a hydroxyl beside trapped electrons may lie lower. Further electrons count as the defect's if a metal within 4.2 Å of the H has a good share of them, so their trap may be a new bond beside it. Some starts at −1 moved metals or an O by 1 to 3 Å to make room for one, and how fast such a form arises is unknown. The learned potential followed up only the first round of those starts, and only where that gave a new or lower form. A formation energy has the Fermi level at the conduction edge, counts O from ½O₂ and H from ½H₂ at rest, and has Kumagai and Oba's correction for a charge's images. A level (q/q′) is the Fermi level at which those charges tie. Levels are counted from the same method's conduction edge in the perfect cell, with its atoms at rest, so a negative one is in the gap and a positive one in the band. That edge is at Γ, from a 2×2×2 mesh. Electrons that spread over more than a quarter of the atoms are the band's, and give no value. Atoms' shares and charges, lengths and harmonic wavenumbers are r²SCAN's. A free energy adds the ideal gas and three modes for each atom that comes or goes, and no other change in the film's vibrations or edges. To see whether the glass itself had relaxed, each full shell's form was undone, with any missing O put back in the best of up to 25 holes. A form one hop away wasn't, and may include such a gain. It's the end of one of the lowest few hops, and others may end lower. In, Ga and Zn count as bonded to O within 2.65, 2.35 and 2.5 Å, and to H within 2.45, 2.2 and 2.25. A bond to O is broken or made if it passes that by 0.15 Å on both sides. Coordinates are in Å from the O, the vacant site, the H or the middle of two H.", "film's_making": "The film is modelled by 7 cubic, periodic and stoichiometric cells of 177 atoms, with no surface and no hydrogen of their own. A learned potential cooled each from a melt, at 30 K/ps from 1,900 to 700 K, at no pressure. Most compositions were cooled more slowly, but those like this one then tend to crystallise. 1 more of this film's cells was dropped for beginning to crystallise. r²SCAN relaxed the cells to zero pressure, though a cube keeps a shear stress of about 1 GPa, and aged them: it put a vacancy (neutral, and +2) or a proton at each O, or a hydride beside each metal atom, relaxed, undid that and relaxed again, and kept any form that was over 0.04 eV lower with no O–O or metal–metal bond. A wider search can still find lower ones. A sputtered or ALD film isn't made so, and its structure may differ.", "known_errors": "At 34 sites r²SCAN's search was repeated with twice the effort and another seed. Of their 60 forms, 49 kept their energy within 0.05 eV. Seven came out lower, by up to 0.4 eV (about 30% of r²SCAN's gap), and four higher, by up to 0.75. Forms in five compositions were relaxed again in cells eight times as large, in r²SCAN at the lower cutoff and with no new search. Some bare vacancies then gave their electrons to the band, and fell by 0.4 to 1.5 eV (30% of r²SCAN's gap or more), so the small cell can hold forms that a film wouldn't. They were all three neutral ones whose filled level lay within 0.3 eV of the conduction edge, three of 13 from there to 0.7, and seven of nine at +1 within 0.6, but none of 13 deeper forms. With electrons kept at the defect, 39 levels moved by 0.05 eV (root mean square; 4% of that gap), and 81 formation energies by 0.06, but 20 others, in which more than five atoms move over 0.5 Å, by 0.18 (15%). At the same structures, 16 r²SCAN levels differed in VASP by 0.04 eV, and 40 formation energies by 0.07 (root mean squares; 3 and 5% of the gap). From each method's conduction edge, 29 levels lay on average 0.57 eV higher in r²SCAN than in the RPA with G₀W₀'s edge, and 0.40 higher in HSE06 (19 and 14% of G₀W₀'s gap). DD-PBE0's and HISS's differed from the RPA's by 2 and 5% of it (root mean squares), though their gaps are 17% wider. Those tests were made before starts that rearrange the film were added at −1. With about twice the starts, that form's energy then stayed within 0.05 eV at 11 of 16 sites, fell at two, by up to 0.7 eV (about half of r²SCAN's gap), and rose at three, by up to 0.5. In cells eight times as large, 20 forms with two electrons trapped beside one H were relaxed again too. Five of the nine whose filled level lay over r²SCAN's conduction edge or within 0.3 eV of it gave them to the band, but none of 11 deeper ones. With their electrons kept, their levels moved by 0.05 eV (root mean square; 3% of r²SCAN's gap). ", "lab_check": "We found no measured thermodynamic level or formation energy of this defect in an amorphous film, so those and their trends with composition are unchecked. In crystalline ZnO, r²SCAN makes H on an O site a shallow donor, as is observed. Five of hydrogen's harmonic wavenumbers in crystalline ZnO and In₂O₃ were 5.3% from measured ones in r²SCAN (root mean square, with the stretches' anharmonicity taken out), which just misses our bar of 5%. This defect's two were 8% low and 5% high. HSE06's gap of amorphous InGaZnO₄ is 21% under measured ones, and DD-PBE0's and HISS's are 8 to 9% over.", "cell": {"atoms": "In60 Ga6 Zn6 O105", "side_Å": 13.34, "film's_density_g/cm³": 6.57}, "site": "cell 1, site 161 (In3), an O that was chosen at random, apart from its cell's others", "that_O_in_the_perfect_film": {"its_metals_(and_how_many_O_each_has)": "In at 2.06 Å (5 O), In at 2.10 Å (6 O), In at 2.11 Å (5 O)", "Bader_charge_e": -1.29, "electron's_potential_energy_over_the_mean_at_O_eV": 0.23, "atoms_within_3.5_Å_xyz": "O 0.00 0.00 0.00; In -1.64 0.96 -0.81; In 0.48 -1.94 -0.64; In 0.28 0.85 1.91; O 2.32 0.66 1.29; O 1.67 -0.72 -2.12; In 2.83 0.36 -0.70; O -2.91 0.12 0.73; O -1.13 -2.65 0.86; O -0.84 2.94 -0.47; O -0.67 -0.63 2.99; O 1.93 2.03 -1.82; O -1.05 -2.56 -1.93; O -1.40 2.09 2.31; O -1.09 1.65 -2.81"}, "cell's_gap_eV": {"r²SCAN": 1.03, "HSE06": 2.08, "DD-PBE0": 2.76, "HISS": 2.98, "HSE06, relaxed": 2.15}, "calculated_static_permittivity_in_the_correction": 14.6, "charges": [{"charge": "+1", "starting_structures": "28", "hydrogen_is": "H on metal", "hydrogen": [{"nearest_O_Å": 2.55, "its_metals": "In at 1.94 Å (5 O), In at 1.96 Å (4 O)", "Bader_charge_e": -0.45}], "from_the_chosen_site_Å": 0.41, "film's_change": {"furthest_move": "O by 1.20 Å", "move_over_0.5_Å": "4 O and 3 In", "bonds_broken": "5 In–O and 1 Ga–O", "bonds_made": "5 In–O and 1 Ga–O"}, "atoms_within_3.5_Å_xyz": "H 0.00 0.00 0.00; In 0.64 -1.64 -0.81; In 0.24 1.19 1.54; O 1.91 1.67 0.26; O -1.03 -2.35 0.68; O -0.60 -0.28 2.74; O 1.78 -0.35 -2.22; O -2.86 0.50 0.36; In -2.15 1.61 -1.27; O -0.90 -2.25 -2.12; In -2.31 -1.30 1.99; O -0.82 3.17 -0.59; O 1.63 -2.92 0.55; O -1.35 2.41 2.15", "H's_wavenumbers_cm⁻¹": [1306, 785, 629], "formation_energy_eV": {"r²SCAN": 2.62, "HSE06": 2.54, "DD-PBE0": 2.85, "HISS": 3.08, "HSE06, relaxed": 2.59}, "of_which_the_images'_correction_in_r²SCAN_eV": 0.08, "to_add_for_a_free_energy_eV": {"note": "Those two gases can't be in equilibrium together. In H₂, water sets a far lower potential for O, which wasn't calculated."}}, {"charge": "0", "starting_structures": "6, of which 6 gave electrons to the conduction band", "no_form": "r²SCAN found none here, and the hybrids weren't tried."}, {"charge": "−1", "starting_structures": "67, of which 57 gave electrons to the conduction band", "hydrogen_is": "H on metal", "hydrogen": [{"nearest_O_Å": 2.583, "its_metals": "In at 1.82 Å (4 O), In at 1.98 Å (4 O)", "Bader_charge_e": -0.47}], "trapped_electrons": {"of_the_highest_filled_level": "In with 4 O has 19% (and gains 0.64 e), In with 3 O has 18% (and gains 0.54 e)", "closest_of_those_metals": "In–In at 2.69 Å, against 3.29 in the perfect film"}, "from_the_chosen_site_Å": 0.46, "film's_change": {"furthest_move": "O by 1.29 Å", "move_over_0.5_Å": "5 O and 1 In", "bonds_broken": "4 In–O", "bonds_made": "1 In–O and 1 Ga–O"}, "atoms_within_3.5_Å_xyz": "H 0.00 0.00 0.00; In -1.33 0.80 -0.95; In 0.60 0.89 1.66; In 0.99 -2.29 -0.53; O 2.22 1.29 0.29; O -2.57 -0.01 0.64; O -0.25 -0.66 2.75; O -0.52 2.76 -0.56; O -0.70 -2.83 0.78; In 2.97 -0.49 -0.71; O -1.01 2.06 2.28; O -0.59 -2.62 -1.96; In -1.97 -1.72 2.08; O -0.76 1.45 -2.92; O -2.66 -0.41 -2.09", "H's_wavenumbers_cm⁻¹": [1504, 886, 702], "trapped_electrons'_Kohn–Sham_level_eV": {"r²SCAN": 0.0, "HSE06": -0.55, "DD-PBE0": -1.2, "HISS": -1.09, "HSE06, relaxed": -0.6}, "formation_energy_eV": {"r²SCAN": 4.97, "HSE06": 4.58, "DD-PBE0": 4.29, "HISS": 4.52, "HSE06, relaxed": 4.53}, "of_which_the_images'_correction_in_r²SCAN_eV": 0.05, "to_add_for_a_free_energy_eV": {"note": "Those two gases can't be in equilibrium together. In H₂, water sets a far lower potential for O, which wasn't calculated."}}], "level_(+1/−1)_from_the_conduction_edge_eV": {"r²SCAN": 1.18, "HSE06": 1.02, "DD-PBE0": 0.72, "HISS": 0.72, "HSE06, relaxed": 0.97}, "stable_charge_at_the_conduction_edge,_before_any_hop": {"r²SCAN": "+1", "HSE06": "+1", "DD-PBE0": "+1", "HISS": "+1", "HSE06, relaxed": "+1"}, "those_methods_agree_on_it": true, "formation_energy_of_this_site's_vacancy_with_no_H,_before_any_settling_elsewhere,_by_charge_eV": {"+2": {"r²SCAN": 2.47, "HSE06": 2.57, "DD-PBE0": 3.19, "HISS": 3.68, "HSE06, relaxed": 2.62}, "0": {"r²SCAN": 3.28, "HSE06": 3.09, "DD-PBE0": 3.12, "HISS": 3.6, "HSE06, relaxed": 3.1}}, "energy_of_filling_it_from_H₂,_for_each_H,_with_electrons_at_the_conduction_edge_eV": {"from charge 0 to +1": {"r²SCAN": -0.66, "HSE06": -0.55, "DD-PBE0": -0.27, "HISS": -0.52, "HSE06, relaxed": -0.51}, "from charge +2 to +1": {"r²SCAN": 0.15, "HSE06": -0.03, "DD-PBE0": -0.34, "HISS": -0.6, "HSE06, relaxed": -0.03}}, "notes": ["At charge −1, in r²SCAN, the highest filled level lies over the conduction edge or within 0.3 eV of it, so in a larger cell the band may take its electrons."], "note_on_the_runs": "A run of rough relaxations has up to four, with the time of all and the steps of the longest.", "run_times": ["rough r²SCAN relaxations of a search, in our DFT code, 21 runs (177 atoms): 66 to 775 s each on 8 vCPUs (AMD EPYC).", "relaxations with a learned potential, and not DFT, 2 runs (177 atoms): 6 to 10 s each on one shared H100.", "rough r²SCAN relaxations of a search, in our DFT code, 28 runs (177 atoms): 159 to 2,747 s each on 4 vCPUs (AMD EPYC, Intel Xeon).", "r²SCAN relaxation and single point, in our DFT code, 2 runs (177 atoms): 225 to 337 s each on 8 vCPUs (AMD EPYC, Intel Xeon).", "single points in HSE06, DD-PBE0, HISS, with the search for lower states, in our DFT code, 2 runs (177 atoms): 40 to 46 s each on one H200.", "HSE06 relaxation and single point, in our DFT code, 2 runs (177 atoms): 21 s each on one H200.", "r²SCAN force constants by finite differences, in our DFT code, 3 runs (177 atoms): 199 to 565 s each on 8 vCPUs (AMD EPYC, Intel Xeon).", "single points in HSE06, DD-PBE0, HISS, with the search for lower states, in our DFT code (177 atoms): 48 s on one H100.", "HSE06 relaxation and single point, in our DFT code (177 atoms): 38 s on one H100.", "the molecule O₂ in each method, in our DFT code (2 atoms): 82 s on one H200.", "the molecule H₂ in each method, in our DFT code (2 atoms): 65 s on one H200.", "r²SCAN relaxation and single point, in our DFT code (177 atoms): 14 s on one H200.", "single points in r²SCAN, HSE06, DD-PBE0, HISS, with the search for lower states, in our DFT code (177 atoms): 138 s on one H200.", "single points in HSE06, with the search for lower states, in our DFT code (177 atoms): 45 s on one H200."]}